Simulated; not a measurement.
{"formula": "LaCeMn2Sb2O2", "space_group": "P4mm", "property": "relaxed structure and formation energy", "method": {"name": "r²SCAN", "program": "dft", "known_error": "On compounds other than oxides and halides in our tests, it missed measured formation enthalpies by 0.06 eV per atom and volumes by 1.6% on average. Its competing phases and elements may have used any of our builds. Put on one zero, their energies agreed within 0.13 meV per atom in nine of ten, but about one magnetic run in fifty ended in another state."}, "notes": ["A learned potential took the relaxation's first steps, and DFT finished it. No distortion of lower symmetry was looked for, except any that an order of spins or orbitals brings, so the crystal may be unstable against one.", "The values with spin–orbit coupling rest on a further run, with no atom moved and the spins started along c. All the others leave it out.", "The hull is built from a list of measured and predicted phases of these elements, in the same method. Most of those were relaxed by a learned potential and then loosely by DFT, which in a few left the potential's cell as it was.", "In our tests the cohesive energies of 22 transition metals missed by 0.4 eV per atom on average, and a compound carries its elements' errors in proportion.", "A label such as Sb1 counts that element's sites, in the structure's order.", "Our list of phases has no other structure of this formula, so none was compared.", "r²SCAN leaves the 4f electron of trivalent Ce at the Fermi level, which can make an insulator a metal. A partly filled 4f shell has several states in r²SCAN, and a calculation can end in one that is up to 0.1 eV per atom above the lowest.", "Beside the open 4f shell of trivalent Ce, Eu or Yb, the gap in r²SCAN usually opens at the 4f levels, and was 4 to 8 times too narrow in our tests on five oxides.", "r²SCAN can choose the wrong magnetic order, or give one to a crystal that really has none.", "The moment on Ce is the spin alone, without the orbital moment, which opposes the spin and is usually larger."], "caution": "Some of these results are doubtful; see the notes after them.", "values": {"formation_energy_eV_per_atom": -1.993, "energy_above_hull_meV_per_atom": 0, "cohesive_energy_eV_per_atom": 5.14, "band_gap_eV": 0.22, "gap_is_direct": false, "least_direct_gap_eV": 0.33, "density_g_per_cm3": 6.45, "volume_Å3_per_atom": 21.37, "magnetic_order": "ferrimagnetic", "kind_of_order_is_decided_in_this_method": false, "net_moment_μB_per_formula_unit": 1.0, "formation_energy_with_spin_orbit_eV_per_atom": -1.993, "band_gap_with_spin_orbit_eV": 0.19, "dimensions_of_bonding": 3, "is_polar": true, "nearest_neighbours_Å": {"Ce–O": 2.39, "La–O": 2.41, "Mn–Sb": 2.72}, "neighbours": {"La": "4 O at 2.41 Å, 4 Sb at 3.57 Å and 4 Ce at 3.75 Å [1 more Sb at 4.18 Å]", "Ce": "4 O at 2.39 Å, 4 Sb at 3.55 Å and 4 La at 3.75 Å [1 more Sb at 4.21 Å]", "Mn": "4 Sb at 2.72 Å and 4 Mn at 2.99 Å", "Sb1": "4 Mn at 2.72 Å and 4 Ce at 3.55 Å", "Sb2": "4 Mn at 2.72 Å and 4 La at 3.57 Å", "O": "2 Ce at 2.39 Å and 2 La at 2.41 Å [OCe₂La₂ tetrahedron, angles 103 to 125°]"}, "lowest_mixture_of_other_formulas": [{"formula": "CeMnSbO", "space_group": "P4/nmm", "share_of_atoms": 0.5, "formation_energy_eV_per_atom": -1.946, "structure_is_from": "the Materials Project"}, {"formula": "LaMnSbO", "space_group": "P4/nmm", "share_of_atoms": 0.5, "formation_energy_eV_per_atom": -2.025, "structure_is_from": "the Materials Project"}]}, "structure": {"cell": {"a": 4.229, "c": 9.557}, "sites": [["La", "1a", 0, 0, 0], ["Ce", "1b", 0.5, 0.5, 0.2368], ["Mn", "2c", 0.5, 0, 0.6168], ["Sb", "1a", 0, 0, 0.4375], ["Sb", "1b", 0.5, 0.5, 0.7965], ["O", "2c", 0.5, 0, 0.1206]], "relaxed_in": "r²SCAN", "before_relaxation": {"source": "a calculated one from the Open Quantum Materials Database", "space_group": "P4mm", "cell": {"a": 4.289, "c": 9.674}, "sites": [["La", "1a", 0, 0, 0], ["Ce", "1b", 0.5, 0.5, 0.2321], ["Mn", "2c", 0.5, 0, 0.6143], ["Sb", "1a", 0, 0, 0.4252], ["Sb", "1b", 0.5, 0.5, 0.8028], ["O", "2c", 0.5, 0, 0.113]]}}, "notes_on_the_results": {"notes": ["Through its 4 O, La shares edges with 4 Ce, and corners with 4 La (La–O–La 123°). Through its 4 O, Ce shares edges with 4 La, and corners with 4 Ce (Ce–O–Ce 125°). That count leaves out Mn and Sb.", "The formation energy is relative to double hcp La, fcc Ce, antiferromagnetic δ-Mn (lower in r²SCAN than its usual form), rhombohedral Sb and O₂ molecules.", "The magnetic order is undecided, since most of the net moment is that of Ce spins, alone or in chains or layers, on which the other spins' couplings largely cancel, and no order was obtained that differs only in that these alternate.", "In its magnetic order, a distortion shifts atoms by up to 0.01 Å, which is averaged out in the structure that is given.", "The band gap is indirect, from Γ to M. Both edges of the gap belong to the majority spin. The least direct gap within one spin lies at M.", "Spin–orbit coupling changes the gap by at most a third, and on average narrows the direct gaps by under a third of the least one, so the bands are taken not to be inverted by it."]}, "run_times": {"relaxation_and_ground_state": ["The learned potential PET-OMat, first guess at the structure, which DFT may not use (8 atoms): 9 s on 4 vCPUs (AMD EPYC).", "r²SCAN single point (8 atoms, 64 k-points, spin-polarised): 19 s on 4 vCPUs (AMD EPYC).", "r²SCAN relaxation, 2 runs (8 atoms, spin-polarised): 96 s (100 k-points, 9 steps) and 2.5 min (216 k-points, 8 steps) on 16 vCPUs (Intel Xeon).", "r²SCAN single point, 8 runs (spin-polarised): from 85 s (8 atoms, 256 k-points, light settings) to 4.5 min (8 atoms, 512 k-points) on 4 vCPUs (Intel Xeon), summing to 20 min.", "r²SCAN single point, 2 runs (16 atoms, 128 k-points, spin-polarised, light settings): 1.8 to 3.1 min each on 16 vCPUs (Intel Xeon).", "r²SCAN single point with band energies (8 atoms, 252 k-points, bands at 153 k-points, spin-polarised): 82 s on 16 vCPUs (Intel Xeon).", "r²SCAN single point with band energies, 2 runs (8 atoms, spin-polarised): 71 s (252 k-points, bands at 16 k-points) and 93 s (72 k-points, bands at 14 k-points) on 4 vCPUs.", "r²SCAN+SOC single point with band energies, 2 runs (8 atoms, 72 k-points): 60 s (bands at 14 k-points) and 1.8 min (with a search for the band edges over many further k-points) on 16 vCPUs (AMD EPYC).", "Together these used 5.0 vCPU-hours."]}}